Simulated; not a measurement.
{"formula": "N2TeSe2", "space_group": "C2/m", "property": "band gap", "method": {"name": "HSE06, without phonons or spin–orbit coupling, but for the values that name the coupling", "program": "dft"}, "notes": ["HSE06's band edges were sought on its k-mesh, at points where the ground state's bands lie at or near their edges, and where its own levels pointed to a narrower gap. So a place that symmetry doesn't fix is usually taken from those bands, and is only rough.", "The change that spin–orbit coupling makes to the gap is from HSE06 made self-consistent with it.", "In our tests on 16 gaps under 4 eV, HSE06 with the coupling was 0.2 eV narrower than measured on average, and it can be 1 eV narrower in an ionic crystal.", "Coordinates of k are in the reciprocal axes of the conventional cell."], "caution": "The crystal's structure or ground state is in some doubt; see the notes after the results.", "values": {"band_gap_eV": 0.93, "gap_type": "indirect", "valence_top_at": "near k = (0.29, 0.1, −0.2)", "conduction_bottom_at": "zone-boundary point k = (0, 0, 0.5)", "least_direct_gap_eV": 1.5, "least_direct_gap_at": "near k = (0.28, 0, −0.33)", "band_gap_with_spin_orbit_eV": 0.77, "least_direct_gap_with_spin_orbit_eV": 1.35}, "structure": {"cell": {"a": 6.804, "b": 3.933, "c": 10.705, "beta": 115.6}, "sites": [["N", "4i", 0.4481, 0.5, 0.5273], ["Te", "2a", 0, 0, 0], ["Se", "4i", 0.4502, 0, 0.1717]], "relaxed_in": "r²SCAN+rVV10", "starting_structure": "a calculated one from the Alexandria database"}, "ground_state": {"method": "r²SCAN+rVV10", "program": "dft", "energy_above_hull_meV_per_atom": 33, "band_gap_eV": 0.68, "band_gap_with_spin_orbit_eV": 0.55, "magnetic_order": "none"}, "notes_on_the_results": {"notes": ["The remaining notes are on the crystal's structure and ground state.", "The crystal's relaxation moved far from the starting structure."], "on_the_method": {"known_error": "In our tests on 27 semiconductors to which it gave under 1 eV, HSE06 missed the measured gap by 0.2 eV on average."}}, "run_times": {"this_property": ["HSE06 single point with band energies, 2 runs (5 atoms): 10 s (36 k-points, bands at 3 k-points) and 18 s (120 k-points, bands at 4 k-points) on 16 vCPUs (AMD EPYC).", "HSE06+SOC single point with band energies (5 atoms, 36 k-points, bands at 3 k-points): 45 s on 16 vCPUs (AMD EPYC).", "Together these used 19 vCPU-minutes."]}}